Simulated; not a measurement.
{"formula": "Cu3OF5", "space_group": "Pc", "property": "refractive index and optical absorption", "method": {"name": "r²SCAN by independent particles, moved to HSE06's gap, without excitons, local fields, phonons or spin–orbit coupling", "program": "dft", "known_error": "We have no test on magnets, and in our tests on 54 other crystals with direct gaps over 1.2 eV, it missed the refractive index measured below the gap by 3% on average."}, "notes": ["HSE06 can hold up moments and open a false gap in a compound of more than divalent copper that is really a metal.", "The onsets share the error of HSE06's gap. In our tests on nine magnetic oxides of copper, HSE06's gap was always wider than the measured one, by 1.4 eV on average.", "Coordinates of k are in the reciprocal axes of the conventional cell.", "The remaining notes are on the crystal's structure and ground state.", "r²SCAN can choose the wrong magnetic order, or give one to a crystal that really has none."], "caution": "Some of these results are doubtful; see the notes after them.", "values": {"refractive_index_at_long_wavelengths": 2.34, "electronic_permittivity": 5.45, "refractive_index_at_589_nm": 3.24, "refractive_index_at_589_nm_by_polarisation": {"at 53° from a": 3.09, "at 32° from c": 3.24, "along b": 3.39}, "birefringence_at_long_wavelengths": 0.133, "birefringence_at_589_nm": 0.3, "abbe_number": null, "onset_of_direct_absorption_at_1_per_μm_eV": 2.15, "onset_above_band_gap_eV": 0.06, "onset_of_direct_absorption_at_10_per_μm_eV": 2.22, "direct_absorption_at_589_nm_per_μm": 0, "efficiency_of_an_ideal_solar_cell_0.5_μm_thick_by_direct_absorption_percent": 18.9}, "structure": {"cell": {"a": 4.504, "b": 4.574, "c": 10.171, "beta": 111.66}, "sites": [["Cu", "2a", 0, 0.2186, 0], ["Cu", "2a", 0.3042, 0.2524, 0.3407], ["Cu", "2a", 0.6224, 0.2498, 0.657], ["O", "2a", 0.2662, 0.0883, 0.4983], ["F", "2a", 0.0146, 0.4202, 0.834], ["F", "2a", 0.3692, 0.4391, 0.1835], ["F", "2a", 0.5725, 0.0525, 0.8144], ["F", "2a", 0.7179, 0.4751, 0.5161], ["F", "2a", 0.9189, 0.0408, 0.155]], "relaxed_in": "r²SCAN", "starting_structure": "a calculated one from the Materials Project"}, "ground_state": {"method": "r²SCAN", "program": "dft", "energy_above_hull_meV_per_atom": 73, "magnetic_order": "antiferromagnetic"}, "notes_on_the_results": {"notes": ["Every transition is moved up by 1.68 eV, which makes the least direct gap 2.15 eV, as in HSE06. The band gap in HSE06 is 2.09 eV, and without phonons nothing is absorbed between the two.", "The transition across r²SCAN's least direct gap, at a point near k = (0.37, 0.39, −0.66), is weak: its Kane energy 2|p|²/m is 0.01 eV, as a mean over polarisations. No transition at that point up to 3.0 eV higher has a mean Kane energy of 1 eV. But absorption is strong just above that gap, so the transition across the least direct gap doesn't describe the edge.", "The polarisations' onsets lie close together: their spread, from where one reaches 1 per μm to where all do, is 0.03 eV.", "Up to 9 eV, the mean ε₂, smoothed by 0.1 eV, has peaks of 8.6 at 2.6 eV and 1.5 at 6.6 eV.", "The mean index rises by 0.0304 from 656 to 486 nm, for an Abbe number of 74.5, which doesn't count, since the crystal absorbs at or near those wavelengths.", "Sunlight (AM1.5G) offers 12.6 mA/cm² above the band gap of 2.09 eV, of which a film 500 nm thick on a mirror, with no reflection at its front, absorbs 11.5 by direct transitions. With only the radiative loss of a perfect absorber with that gap, a film's efficiency would be 18.9%. That is as uncertain as the absorption near the edge.", "The shift exceeds the gap that it corrects, so the strength of the absorption near the edge is uncertain. Where that absorption is strong, the index is uncertain too, even at long wavelengths. In a magnet one shift for all transitions is crude, and those within an ion's own shell, which colour many such crystals, are missing.", "The remaining notes are on the crystal's structure and ground state.", "Without a U, the gap in r²SCAN of a compound with moments on an open d shell can be several times too narrow."]}, "run_times": {"this_property": ["HSE06 single point with band energies (18 atoms, 50 k-points, bands at 9 k-points, spin-polarised): 2.6 min on 16 vCPUs (Intel Xeon).", "r²SCAN single point with independent-particle optics (18 atoms, 448 k-points, 224-point k-mesh for the optics, 145 bands, k·p interpolation between the k-points, spin-polarised): 3.1 min on 16 vCPUs (Intel Xeon).", "r²SCAN single point with independent-particle optics (18 atoms, 448 k-points, 1 k-point for the optics, 21 empty bands, spin-polarised): 7.1 min on 16 vCPUs (Intel Xeon).", "Together these used 3.4 vCPU-hours."]}}